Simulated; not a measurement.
{"formula": "Sc5Sn3", "space_group": "P6_3/mcm", "property": "relaxed structure and ground state", "method": {"name": "RPBE", "program": "dft", "in_general": "The crystal is relaxed with density functional theory in a plane-wave PAW code, using RPBE, a GGA functional, with spin. DFT starts from a learned potential's guess (PET-MAD or PET-OMat) where that lies near the starting structure, and from the starting structure too where the guess goes far. A few collinear magnetic orders are tried wherever a moment survives, and the relaxation keeps the starting symmetry unless such an order lowers it. All this is at 0 K, for perfectly ordered crystals, without zero-point energy, spin–orbit coupling, a Hubbard U or long-range dispersion forces."}, "values": {"volume_Å3_per_atom": 24.29, "density_g_per_cm3": 4.96, "formation_energy_eV_per_atom": -0.646, "band_gap_eV": 0.0, "magnetic_order": "none"}, "structure": {"cell": {"a": 8.533, "c": 6.164}, "sites": [["Sc", "4d", "1/3", "2/3", 0], ["Sc", "6g", 0.2364, 0, 0.25], ["Sn", "6g", 0.6054, 0, 0.25]], "relaxed_in": "RPBE", "starting_structure": "a measured one from the Crystallography Open Database", "before_relaxation": {"space_group": "P6_3/mcm", "cell": {"a": 8.35, "c": 6.055}, "sites": [["Sc", "4d", "1/3", "2/3", 0], ["Sc", "6g", 0.2376, 0, 0.25], ["Sn", "6g", 0.6049, 0, 0.25]]}}, "measured": ["Measured at an unlisted temperature: a = 8.350 Å and c = 6.055 Å (Derkach et al., Zeitschrift für Kristallographie - New Crystal Structures 212, 290, 1997; COD 8104090). The relaxed volume is 6.3% larger. In the measured cell, the relaxed fractional coordinates put every atom within 0.01 Å of its measured place."], "notes_on_the_results": {"notes": ["Relaxed Sc₅Sn₃: space group P6_3/mcm, 16 atoms in the primitive cell, 24.29 Å³ per atom, 4.96 g/cm³", "Neighbours: Sc1 has 6 Sn at 3.04 Å and 8 Sc (2 at 3.08 and 6 at 3.67 Å). Sc2 has 5 Sn (2 at 2.94, 1 at 3.15 and 2 at 3.36 Å) and 10 Sc (2 at 3.49, 4 at 3.67 and 4 at 3.68 Å). Sn has 9 Sc at 2.94 to 3.36 Å and 2 Sn at 3.57 Å.", "Formation energy: −0.646 eV per atom, from hcp Sc (space group P6_3/mmc, ferromagnetic in RPBE, unlike the real metal) and grey Sn (space group Fd-3m).", "Magnetism: no moments. No lower state came from starting with parallel or opposed spins.", "Band gap (RPBE): none, so it is a metal. The density of states at the Fermi level, averaged over about 0.1 eV, is 0.71 per eV per atom."]}, "run_times": {"this_calculation": ["RPBE single point, 11 runs (16 atoms): from 10 s (96 k-points, light settings) to 61 s (96 k-points, spin-polarised, light settings) on 4 vCPUs (Intel Xeon), summing to 5.5 min.", "RPBE single point (16 atoms, 96 k-points, spin-polarised, light settings): 37 s on 16 vCPUs (AMD EPYC).", "RPBE relaxation (16 atoms, 150 k-points, 5 steps): 12 s on 16 vCPUs (Intel Xeon).", "RPBE single point with band energies (16 atoms, 175 k-points, bands at 78 k-points): 14 s on 16 vCPUs (Intel Xeon).", "Together these used 39 vCPU-minutes."]}}